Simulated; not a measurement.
{"formula": "PaRhSbH", "space_group": "P3m1", "property": "spin–orbit splittings at the band edges", "method": {"name": "r²SCAN with spin–orbit coupling", "program": "dft", "known_error": "In our tests on 11 semiconductors with no atom heavier than tellurium, r²SCAN's split-off energies were typically 5% under the measured ones (in Carrier and Wei, arXiv:cond-mat/0403409), while its gaps are usually too narrow, and its spin splittings have had only one test against measurement (Sakano et al., arXiv:1205.3005)."}, "notes": ["The bands, and so the gap, were made self-consistent with spin–orbit coupling, with no atom moved.", "Coordinates of k are in the reciprocal axes of the conventional cell.", "The remaining notes are on the crystal's structure and ground state.", "Few compounds of Pa have been made, so a missing competing phase is likelier than usual.", "The ground state's two gaps alone don't show whether spin–orbit coupling has inverted the bands.", "With spin–orbit coupling a gap in r²SCAN is usually too narrow, unless the bands are inverted, so it needn't be nearer the real one than the gap without."], "caution": "Some of these results are doubtful; see the notes after them.", "values": {"r²SCAN_gap_without_the_coupling_eV": 0.28, "r²SCAN_gap_with_the_coupling_eV": 0.13, "valence_top_at": "near k = (0.48, 0, 0.02)", "conduction_bottom_at": "near k = (0.11, 0.11, 0)", "valence_spin_splitting_meV": 12, "valence_spin_splitting_coefficient_α_eV_Å": 0.15, "conduction_spin_splitting_meV": 170}, "structure": {"cell": {"a": 4.363, "c": 4.201}, "sites": [["Pa", "1a", 0, 0, 0], ["Rh", "1b", "1/3", "2/3", 0.3538], ["Sb", "1c", "2/3", "1/3", 0.5351], ["H", "1b", "1/3", "2/3", 0.9555]], "relaxed_in": "r²SCAN", "starting_structure": "a calculated one from the Alexandria database"}, "ground_state": {"method": "r²SCAN", "program": "dft", "energy_above_hull_meV_per_atom": 5, "magnetic_order": "none"}, "notes_on_the_results": {"notes": ["In so narrow a gap the coupling may have inverted the bands, which this calculation doesn't check.", "r²SCAN's gap with the coupling, 0.13 eV, is well under HSE06's with spin–orbit coupling, 0.35, which can make the spin splittings many times too large.", "Without the coupling, neither edge is a threefold level that lies clear of the other bands, so no split-off energy is given.", "Spins at the valence edge: the band's two branches lie 12 meV apart. The edge lies 0.047 Å⁻¹ from M, where time reversal makes them meet, and 3.4 meV higher than the band there. Near M they part by 2αk, with a linear coefficient α of 0.15 eV Å roughly along [1 1 −3] and next to nothing across it. The spins keep mostly to one axis, along [0 1 0]. Their component along it makes up 92% of their squared length, with each direction of k weighted by its splitting squared. The points that are equivalent to it, or nearly, have other axes, and over them all the share is 48%. Rashba's pattern makes up 26% of the spins' squared length, with the same weights.", "Spins at the conduction edge: the band's two branches lie 172 meV apart. The edge is a valley away from the k-points at which time reversal makes them meet, so it has no linear coefficient. Of such points the band comes nearest to the edge at A, 122 meV higher, near which its branches part by 2αk, with α of 0.06 eV Å across [0 0 1] and next to nothing along it.", "The remaining notes are on the crystal's structure and ground state.", "In r²SCAN, a gap as narrow as this crystal's is often half the real one, or less."]}, "run_times": {"this_property": ["r²SCAN+SOC single point with band energies (4 atoms, 252 k-points, with a search for the band edges over many further k-points): 9 s on 4 vCPUs (AMD EPYC)."]}}